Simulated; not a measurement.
{"film": "hydrogenated amorphous silicon, with 10% H", "guest": "Rb", "charge": "+1", "method": "Plane-wave PAW DFT in our DFT code, at Γ, in fixed periodic cells with one added atom of the guest. Many starts were proposed by a learned potential, and r²SCAN found every structure here, with a cutoff of 330 eV, coarse grids and a held total spin. Energies are single points at those structures, with a free spin and the program's search for lower electronic states, in r²SCAN, r²SCAN+rVV10 and PBEsol at 570 eV, and in HSE06 and DD-PBE0 at 510 eV. (The cutoffs are smooth, and the program's warnings quote their upper ends, 10% higher.) Another method may prefer another site, spin or path than r²SCAN's. DD-PBE0 is PBE0 with 1/ε∞ of exact exchange, here 0.09. A full shell with a wide gap was tested for a magnetic state only in r²SCAN. There is no spin–orbit coupling, and no thermal or zero-point term. A cell's highest filled and lowest empty Kohn–Sham levels are given where they lie at the guest, shifted for its images, which can put them outside the gap.", "cells": "The film is modelled by 6 periodic cells, with no surface, which were chosen from 20 for a low energy, a wide gap and few dangling bonds. First learned NEP potentials quenched them from the melt at a median rate of about 20 K/ps and a chosen density, with springs against gas molecules, and the learned PET-MAD-S 1.6 annealed those. r²SCAN, in an earlier build of our DFT code, then aged each by keeping whichever of over 100 local disturbances lowered it, and r²SCAN+rVV10 relaxed it to zero stress. This record uses 3 of them.", "check_against_measurements": "This has only loose comparisons, with trap-limited diffusion in amorphous silicon without hydrogen. r²SCAN's barriers of Cu⁺, Ag⁺ and Li⁺ are 9%, 27% and 41% under those, and neutral Au's is 29% over. In the method's main check, which it missed, singly charged ions' barriers in SiO₂ and As₂Se₃ were about a quarter too low.", "known_errors": "Cells' barriers scatter by a median 21% of their mean. A missed chain leaves a barrier too high, and a missed site too low. Searched twice as hard from another seed, 11 barriers under 2.8 eV moved by a mean of 7% (37% at worst). Higher ones are usually too high: 11 moved by a mean of 12% (39% at worst), mostly downwards. The RPA, at r²SCAN's structures, differed from 113 full shells' barriers by a mean of 4%, and VASP's r²SCAN from 14 barriers by 1%. In cells four times as large, 9 barriers at charge +1 moved by a mean of 1.4%, and 3 other saddles weren't found again. Real films have rarer and deeper traps, and other defects, than a few small cells do.", "film_alone": {"atoms_in_a_cell": {"H": 12, "Si": 108}, "density_g_per_cm3": 2.16, "r²SCAN_permittivity_at_Γ_as_a_median_of_three_cells": {"static": 11.52, "optical": 11.04}, "gap_at_Γ_eV": {"r²SCAN": 1.27, "r²SCAN+rVV10": 1.26, "PBEsol": 1.04, "HSE06": 1.65, "DD-PBE0": 1.51}}, "definitions": "A cell's barrier is the highest top on the lowest chain of hops found that takes the guest from its lowest site to a site at least 10 Å away, and counts from the lowest site. The search, in r²SCAN, pulled the guest from the low sites in many directions, ran elastic bands between some of them, converged the saddles that mattered, and relaxed to both sides of each. The other methods were run only at the first site and r²SCAN's one or two highest tops, so they can miss their own highest. It's that atom's own barrier, with no field and no other defect. The charge is the whole cell's, and the barrier has no correction for its images. The film's strain energy is that of its atoms as they stand, with the guest taken away, over the untouched film. Its lasting change compares the last site with the first, each emptied and relaxed. Two of the film's atoms count as bonded up to 0.33 Å over their covalent radii's sum, unless both are Si, Ge, B or P and they share two or more N, O or C neighbours. A bond is listed as broken or made only if their distance also changes by over 0.5 Å, and a metal's contacts with metals, Si or Ge aren't listed.", "this_charge's_mean_energy_over_the_stablest_at_mid-gap_eV": {"r²SCAN": 0.0, "HSE06": 0.0}, "mean_barrier_eV": {"r²SCAN": 4.64, "r²SCAN+rVV10": 4.64, "PBEsol": 3.84, "HSE06": 4.44, "DD-PBE0": 4.27}, "methods_spread_percent_of_r²SCAN's": 17, "methods_agree_on_the_cells'_order": true, "rates": {"about": "log₁₀ of the rate a second of such a move, from each method's mean barrier, with an assumed prefactor of 10¹³ a second, no field, and the film and the charge unchanged. An error of 0.2 eV is 1.5 powers of ten at 400 °C.", "100 °C": {"r²SCAN": -49.7, "r²SCAN+rVV10": -49.7, "PBEsol": -38.9, "HSE06": -47.0, "DD-PBE0": -44.7, "r²SCAN's_slowest_and_fastest_cells": [-73.2, -20.4]}, "400 °C": {"r²SCAN": -21.7, "r²SCAN+rVV10": -21.7, "PBEsol": -15.7, "HSE06": -20.2, "DD-PBE0": -19.0, "r²SCAN's_slowest_and_fastest_cells": [-34.8, -5.5]}}, "by_cell": {"cell 1": {"search": "5 paths that a learned potential proposed, 414 pulls and 14 bands met 130 sites and 0 converged saddles, in 34,823 force calls, of which the last 9,484 gained little or nothing.", "barrier_eV": {"r²SCAN": 6.38, "r²SCAN+rVV10": 6.34, "PBEsol": 5.39, "HSE06": 6.16, "DD-PBE0": 5.92}, "r²SCAN": {"lowest_site": {"film's_bonds_changed": {"broken": {"Si–Si": 4}, "made": {"Si–Si": 4}}, "neighbours_Å": "H 2.56, H 2.61, H 2.62, H 2.64, H 2.81, H 2.96, Si 3.72", "cell's_moment_μB": 0, "film's_strain_energy_eV": -0.68, "atoms_within_3.6_Å_of_the_guest_xyz": "H 1.53 0.20 2.04; H -1.18 2.20 -0.75; H 0.20 -1.67 -2.01; H -1.29 1.65 1.60; H 2.68 -0.78 -0.28; H 1.18 1.61 -2.19; Si 0.45 -3.08 -1.61"}, "highest_top": {"distance_from_the_lowest_site_Å": 8.0, "film's_bonds_changed_since_then": "none", "neighbours_Å": "Si 2.71, Si 2.73, Si 2.73, Si 2.77, Si 2.82, Si 2.83, Si 2.98, Si 3.12", "cell's_moment_μB": 0, "film's_strain_energy_eV": 1.64, "atoms_within_3.6_Å_of_the_guest_xyz": "Si 1.72 -0.14 -2.09; Si -2.12 1.54 0.75; Si 0.56 -2.33 -1.31; Si -1.88 -0.70 1.91; Si 0.10 2.74 0.67; Si 2.16 1.78 -0.44; Si -1.92 -2.28 -0.19; Si 0.31 -1.84 2.50; Si 1.76 -2.74 0.74"}, "hops": [{"top_eV": 6.05, "top_is": "the highest point of a pull or a band, as no saddle converged", "neighbours_at_the_top_Å": "Si 2.69, Si 2.72, Si 2.74, Si 2.81, Si 2.84, Si 2.88, Si 2.99", "next_site_eV": 3.62, "neighbours_there_Å": "Si 2.73, Si 2.94, Si 2.95, Si 2.96, Si 2.99, Si 3.01, Si 3.05, Si 3.18, Si 3.23, Si 3.24, Si 3.44, Si 3.48", "guest_moves_Å": 6.1, "film's_largest_move_Å": 0.5}, {"top_eV": 6.38, "top_is": "the highest point of a pull or a band, as no saddle converged", "neighbours_at_the_top_Å": "Si 2.71, Si 2.73, Si 2.73, Si 2.77, Si 2.82, Si 2.83, Si 2.98, Si 3.12", "next_site_eV": 4.81, "neighbours_there_Å": "Si 2.77, Si 2.79, Si 2.79, Si 2.83, Si 2.85, Si 2.94, Si 2.95, Si 3.09, Si 3.16, Si 3.23, Si 3.40", "guest_moves_Å": 4.7, "film's_largest_move_Å": 0.5}], "film's_bonds_changed_at_the_end": "none", "lasting_change_in_the_film_eV": 0.0}}, "cell 2": {"search": "77 pulls and 4 bands met 29 sites and 0 converged saddles, in 5,307 force calls, of which the last 4,028 gained little or nothing.", "barrier_eV": {"r²SCAN": 2.47, "r²SCAN+rVV10": 2.5, "PBEsol": 2.08, "HSE06": 2.33, "DD-PBE0": 2.27}, "r²SCAN": {"lowest_site": {"film's_bonds_changed": "none", "neighbours_Å": "H 2.47, H 2.52, H 2.96, Si 3.23, Si 3.25, Si 3.34, Si 3.35, Si 3.36, Si 3.38, Si 3.41", "cell's_moment_μB": 0, "film's_strain_energy_eV": 0.38, "atoms_within_3.6_Å_of_the_guest_xyz": "H 2.10 -0.90 -0.94; H 1.77 0.21 1.78; H 1.53 -2.53 0.22; H 2.16 2.02 0.17; Si 0.88 0.63 2.90; Si -0.41 -1.31 -2.92; Si -0.94 2.61 -1.70; Si 1.88 -1.40 -2.33; Si -1.58 2.88 0.62; Si -1.00 -0.67 3.12; Si -2.87 -0.74 1.59; Si -1.67 0.69 -2.86; Si -1.18 -2.92 -1.32"}, "highest_top": {"distance_from_the_lowest_site_Å": 4.6, "film's_bonds_changed_since_then": "none", "neighbours_Å": "H 2.26, H 2.57, H 2.62, Si 2.97, Si 3.02, Si 3.12, Si 3.26", "cell's_moment_μB": 0, "film's_strain_energy_eV": 1.99, "atoms_within_3.6_Å_of_the_guest_xyz": "H -2.19 0.31 0.44; H 0.61 -1.59 -1.92; H 0.07 0.84 -2.48; Si -2.60 -1.13 0.63; Si 2.84 -0.74 0.42; Si 0.83 2.90 -0.23; Si 2.58 1.60 0.72; Si 1.96 -1.98 -1.43; H -0.34 -3.14 -0.60; Si -1.09 -3.00 0.68; Si 0.72 2.18 -2.48"}, "hops": [{"top_eV": 2.2, "top_is": "the highest point of a pull or a band, as no saddle converged", "neighbours_at_the_top_Å": "H 2.20, H 2.43, H 2.47, H 2.65, Si 3.08, Si 3.43", "next_site_eV": 1.3, "neighbours_there_Å": "H 2.40, H 2.41, H 2.46, H 2.57, Si 3.27, Si 3.27, Si 3.32", "guest_moves_Å": 4.1, "film's_largest_move_Å": 2.0}, {"top_eV": 2.47, "top_is": "the highest point of a pull or a band, as no saddle converged", "neighbours_at_the_top_Å": "H 2.26, H 2.57, H 2.62, Si 2.97, Si 3.02, Si 3.12, Si 3.26", "next_site_eV": 0.0, "neighbours_there_Å": "Si 3.04, Si 3.16, Si 3.25, Si 3.28, Si 3.29, Si 3.33, Si 3.45, Si 3.51, Si 3.55, Si 3.63, Si 3.81, Si 3.87", "guest_moves_Å": 6.3, "film's_largest_move_Å": 2.0}, {"top_eV": 1.76, "top_is": "the highest point of a pull or a band, as no saddle converged", "neighbours_at_the_top_Å": "H 2.71, Si 2.83, Si 2.86, Si 3.11, Si 3.17, Si 3.27, Si 3.40, Si 3.59, Si 3.60", "next_site_eV": 0.92, "neighbours_there_Å": "H 2.42, H 2.43, H 2.57, H 2.65, Si 3.12, Si 3.23, Si 3.25, Si 3.28, Si 3.29, Si 3.60", "guest_moves_Å": 4.3, "film's_largest_move_Å": 0.9}], "film's_bonds_changed_at_the_end": "none", "lasting_change_in_the_film_eV": 0.0}}, "cell 3": {"search": "3 paths that a learned potential proposed, 129 pulls and 4 bands met 42 sites and 0 converged saddles, in 10,889 force calls, of which the last 4,962 gained little or nothing.", "barrier_eV": {"r²SCAN": 5.08, "r²SCAN+rVV10": 5.09, "PBEsol": 4.07, "HSE06": 4.84, "DD-PBE0": 4.63}, "r²SCAN": {"lowest_site": {"film's_bonds_changed": "none", "neighbours_Å": "H 2.57, H 2.79, H 2.85, Si 3.55, Si 3.81", "cell's_moment_μB": 0, "film's_strain_energy_eV": -0.99, "atoms_within_3.6_Å_of_the_guest_xyz": "H -0.70 -2.35 0.76; H -1.30 2.44 -0.38; H -2.03 0.78 1.84; H 1.44 -2.03 1.86; H -0.42 -1.37 -2.77; H -2.24 -2.00 -1.72; H -2.99 -0.99 1.48; Si 2.66 1.60 -1.72"}, "highest_top": {"distance_from_the_lowest_site_Å": 8.8, "film's_bonds_changed_since_then": {"broken": {"Si–H": 1, "Si–Si": 1}, "made": {"Si–H": 1}}, "neighbours_Å": "H 2.42, H 2.64, Si 2.84, Si 2.90, Si 3.02, Si 3.13, Si 3.16, Si 3.18", "cell's_moment_μB": 0, "film's_strain_energy_eV": 2.02, "atoms_within_3.6_Å_of_the_guest_xyz": "H 1.25 1.28 -1.64; H -1.48 -2.18 -0.22; Si -1.60 -1.68 -1.64; Si 1.40 0.37 2.45; Si 2.87 0.19 0.41; Si -2.71 0.59 -1.18; Si -0.78 1.65 2.54; Si 0.80 -1.79 -2.48; Si -2.72 1.11 1.23; Si 1.30 0.55 -2.95; Si -1.58 2.47 -2.06"}, "hops": [{"top_eV": 3.13, "top_is": "the highest point of a pull or a band, as no saddle converged", "neighbours_at_the_top_Å": "H 2.31, H 2.66, H 2.81, Si 2.86, H 2.86, Si 2.91, H 2.91, Si 3.20, Si 3.32, Si 3.64", "next_site_eV": 2.74, "neighbours_there_Å": "H 2.41, H 2.65, H 2.68, Si 2.92, H 2.98, Si 3.00, Si 3.06, Si 3.08, Si 3.08, Si 3.28, Si 3.30", "guest_moves_Å": 4.5, "film's_largest_move_Å": 0.6}, {"top_eV": 3.92, "top_is": "the highest point of a pull or a band, as no saddle converged", "neighbours_at_the_top_Å": "H 2.49, Si 2.88, Si 3.01, Si 3.07, H 3.09, Si 3.11, Si 3.29, Si 3.33, Si 3.36, Si 3.91", "next_site_eV": 3.69, "neighbours_there_Å": "H 2.49, H 2.52, Si 2.94, Si 3.11, Si 3.25, Si 3.36, Si 3.39, Si 3.46", "guest_moves_Å": 1.8, "film's_largest_move_Å": 1.9}, {"top_eV": 5.08, "top_is": "the highest point of a pull or a band, as no saddle converged", "neighbours_at_the_top_Å": "H 2.42, H 2.64, Si 2.84, Si 2.90, Si 3.02, Si 3.13, Si 3.16, Si 3.18", "next_site_eV": 0.0, "neighbours_there_Å": "H 2.57, H 2.79, H 2.85, Si 3.55, Si 3.81", "guest_moves_Å": 7.4, "film's_largest_move_Å": 2.0}], "film's_bonds_changed_at_the_end": "none", "lasting_change_in_the_film_eV": 0.0}}}, "doubts": ["Some of these results are doubtful; see the notes after them."], "notes_on_the_results": {"doubts": ["The highest top in cell 1 is the highest point of a pull or a band, as no saddle converged, so it's rough, and more often too high than too low.", "The highest top in cell 2 is the highest point of a pull or a band, as no saddle converged, so it's rough, and more often too high than too low.", "The highest top in cell 3 is the highest point of a pull or a band, as no saddle converged, so it's rough, and more often too high than too low."]}, "run_times": ["further relaxations at one charge, in r²SCAN at the searches' cutoff, in our DFT code, 3 runs (121 atoms): 56 to 85 s each on one H100.", "a stretch of the search for hops, in r²SCAN at the searches' cutoff, in our DFT code, 6 runs (121 atoms): 308 to 2,185 s each on one H100.", "searches for saddles and their ends with a learned potential, and not DFT, 4 runs (121 atoms): 194 to 428 s each on one shared H100.", "saddles from proposed paths, in r²SCAN at the searches' cutoff, in our DFT code, 2 runs (121 atoms): 267 to 273 s each on one H100.", "bands that could complete a lower chain, in r²SCAN at the searches' cutoff, in our DFT code (121 atoms): 13 s on one H100.", "single points in r²SCAN, with the search for lower states, in our DFT code, 8 runs (120 to 121 atoms): 128 to 605 s each on 8 vCPUs (AMD EPYC 9755).", "single points in r²SCAN, then r²SCAN+rVV10, then PBEsol, with the search for lower states, in our DFT code, 6 runs (121 atoms): 176 to 376 s each on 8 vCPUs (AMD EPYC 9755).", "single points in HSE06, then DD-PBE0, with the search for lower states, in our DFT code, 6 runs (121 atoms): 27 to 38 s each on one H100.", "relaxations of the film with the guest taken out, in r²SCAN at the searches' cutoff, in our DFT code, 3 runs (120 atoms): 1,449 to 1,962 s each on 4 vCPUs (AMD EPYC 9755)."]}